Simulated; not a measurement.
{"formula": "Pr2MoB2O9", "space_group": "P-1", "property": "elastic stiffness", "method": {"name": "r²SCAN, from the stresses under strains of about 1% with the atoms relaxed, at 0 K", "program": "our DFT code", "known_error": "In our tests of r²SCAN on semiconductors and insulators without moments, the bulk modulus was typically 6% from the measured one (167 crystals), and the shear modulus 4%, mostly too high (57)."}, "notes": ["The constants are the independent ones, in Voigt's notation, with x along a and y in the plane of a and b.", "The first three moduli are a polycrystal's, as Hill's means of Reuss's and Voigt's bounds, and they give the sound speeds and the Debye temperature. The hydrostatic bulk modulus is a single crystal's, in the limit of zero pressure. The minimum conductivity is Cahill's estimate of what vibrations alone would carry in the same solid fully disordered, at high temperature, and isn't the crystal's.", "An elastically stable crystal can still have unstable vibrations.", "With 4f held in the core, any softening from those electrons' order or their response to a strain is left out. In our tests on 19 such crystals of trivalent lanthanides, eight of them elements, the bulk modulus was typically 4% from the measured one.", "The remaining notes are on the crystal's structure and ground state.", "Pr is calculated as trivalent, with its 4f electrons held in the core, so their moment and levels are left out. Its PAW file is pslibrary's, regenerated with an added f projector that was set by agreement with VASP.", "Pr's filled 4f level can really lie above the anions' bands, and narrow the gap greatly.", "The gap in r²SCAN is usually too narrow, unless a real 4f level lies inside it."], "structure": {"cell": {"a": 5.311, "b": 7.036, "c": 10.633, "alpha": 74.89, "beta": 76.24, "gamma": 73.38}, "sites": [["Pr", "2i", 0.1304, 0.4204, 0.3145], ["Pr", "2i", 0.3449, 0.2948, 0.9519], ["Mo", "2i", 0.4666, 0.7905, 0.4193], ["B", "2i", 0.0425, 0.9114, 0.1369], ["B", "2i", 0.2386, 0.7483, 0.8443], ["O", "2i", 0.0248, 0.7182, 0.1448], ["O", "2i", 0.0471, 0.6444, 0.8599], ["O", "2i", 0.1904, 0.9569, 0.8151], ["O", "2i", 0.1925, 0.3165, 0.5567], ["O", "2i", 0.2663, 0.9754, 0.0765], ["O", "2i", 0.2677, 0.7093, 0.5697], ["O", "2i", 0.3595, 0.0552, 0.378], ["O", "2i", 0.4211, 0.6729, 0.2993], ["O", "2i", 0.4897, 0.6366, 0.8656]], "relaxed_in": "r²SCAN", "starting_structure": "a measured one from the Crystallography Open Database"}, "values": {"bulk_modulus_GPa": 87.9, "shear_modulus_GPa": 41.0, "young_modulus_GPa": 106, "poisson_ratio": 0.3, "elastically_stable": true, "elastic_constants_GPa": {"C11": 134, "C12": 60.7, "C13": 54.1, "C22": 210, "C23": 59.2, "C33": 134, "C44": 35.2, "C55": 52.4, "C66": 37.4, "C14": 5.4, "C15": -9.7, "C16": -7.5, "C24": -19.5, "C25": 4.7, "C26": -18.8, "C34": 0.5, "C35": -0.9, "C36": -8.5, "C45": -2.4, "C46": -11.3, "C56": 7.7}, "density_g_per_cm3": 4.99, "hydrostatic_bulk_modulus_GPa": 84.2, "bulk_modulus_bounds_GPa": [84.2, 91.7], "shear_modulus_bounds_GPa": [36.8, 45.2], "universal_anisotropy_index": 1.2, "bulk_over_shear_modulus": 2.14, "young_moduli_along_x_y_z_GPa": [99.7, 143, 105], "linear_compressibilities_along_x_y_z_per_TPa": [4.51, 2.66, 4.71], "longitudinal_sound_speed_km_per_s": 5.35, "transverse_sound_speed_km_per_s": 2.87, "mean_sound_speed_km_per_s": 3.2, "debye_temperature_K": 406, "minimum_lattice_thermal_conductivity_W_per_m_K": 1.1}, "ground_state": {"method": "r²SCAN", "program": "our DFT code", "energy_above_hull_meV_per_atom": 0, "magnetic_order_without_4f_moments": "none"}, "run_times": {"this_property": ["Our DFT code, r²SCAN relaxation in a fixed cell for the elastic constants, 13 runs (28 atoms, 60 k-points): from 18 s (3 steps) to 42 s (7 steps) on 16 vCPUs (AMD EPYC), summing to 7.3 min."]}}